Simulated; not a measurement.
{"formula": "Bi2MnCrO6", "space_group": "P1", "property": "surface energy and band edges", "of": {"face": "(0 0 1)", "terminations": ["MnCrO2, with 2 O at 0.43 Å beneath it as cut", "O, with O at 0.24 Å and 2 Bi at 0.44 Å beneath it as cut"]}, "method": {"name": "r²SCAN+U (U = 1.7 eV on Mn and 1 eV on Cr) on a slab", "program": "dft"}, "notes": ["The cut breaks 3.4 Bi–O (2.67 Å), 3.4 Cr–O (1.96 Å) and 3.4 Mn–O (2.16 Å) bonds per nm², besides 3.4 Bi–O (2.69 Å) contacts, for the two new faces together.", "The slab's two sides differ, so its energy and stress are their means, and any pair of numbers is in the order of the terminations.", "With a U, the d or f electrons at a face may have several states, and no other was sought.", "The slab is bare and stoichiometric. A learned potential (PET-OMat) chose its cut.", "The values leave out spin–orbit coupling.", "The remaining notes are on the crystal's structure and ground state.", "In our tests on oxides, the gap in r²SCAN with a U missed measured ones by 0.5 eV on average, and was about as often too wide as too narrow.", "r²SCAN+U can choose the wrong magnetic order, or give one to a crystal that really has none."], "caution": "Some of these results are doubtful; see the notes after them.", "values": {"mean_surface_energy_J_per_m2": null, "ionisation_energy_eV": null, "electron_affinity_eV": null}, "structure": {"cell": {"a": 5.392, "b": 5.451, "c": 5.637, "alpha": 118.69, "beta": 117.7, "gamma": 90.14}, "sites": [["Bi", "1a", 0, 0, 0], ["Bi", "1a", 0.4858, 0.5043, 0.0018], ["Mn", "1a", 0.7693, 0.3329, 0.5554], ["Cr", "1a", 0.2806, 0.8421, 0.5664], ["O", "1a", 0.0765, 0.1501, 0.5602], ["O", "1a", 0.1155, 0.6424, 0.1063], ["O", "1a", 0.4506, 0.1083, 0.0492], ["O", "1a", 0.5474, 0.6088, 0.6616], ["O", "1a", 0.6112, 0.1161, 0.6637], ["O", "1a", 0.9645, 0.6384, 0.5547]], "relaxed_in": "r²SCAN+U (U = 1.7 eV on Mn and 1 eV on Cr)", "starting_structure": "a calculated one from the Alexandria database", "slab": {"atoms": 50, "thickness_A": 20.9, "surface_cell": {"a": 5.39, "b": 5.45, "gamma": 90.1}}}, "ground_state": {"method": "r²SCAN+U", "program": "dft", "energy_above_hull_meV_per_atom": 41, "magnetic_order": "ferromagnetic"}, "notes_on_the_results": {"notes": ["As cut, the slab has an electric field inside, from a polar cut or from charge that passes between its sides, and it wasn't relaxed. Another termination of this face needn't have one. Such a field tilts a slab's levels, and makes its energy depend on its thickness. So its figures are unreliable, and none is given as a value."], "on_the_method": {"known_error": "None applies, since it gives no value."}}, "run_times": {"this_property": ["The learned potential PET-OMat, first guess at the structure, which DFT may not use (10 atoms): 8 s on 4 vCPUs (Intel Xeon).", "The learned potential PET-OMat, screening and relaxations of candidate slabs, 5 runs (at most 96 atoms): from 79 s (1 face) to 6.3 min (12 faces) on 16 vCPUs, summing to 13 min.", "r²SCAN+U single point, 26 runs (spin-polarised): from 12 s (10 atoms, 225 k-points) to 7.7 min (50 atoms, 110 k-points, cell with vacuum) on 16 vCPUs, summing to 62 min.", "r²SCAN+U relaxation in a fixed cell, 7 runs (spin-polarised): from 24 s (10 atoms, 240 k-points, 6 steps) to 4.5 min (50 atoms, 49 k-points, cell with vacuum, 5 steps) on 16 vCPUs (AMD EPYC), summing to 14 min.", "r²SCAN+U single point with band energies, 3 runs (spin-polarised): from 10 s (10 atoms, 175 k-points, bands at 1 k-point) to 7.1 min (50 atoms, 110 k-points, bands at 38 k-points, cell with vacuum) on 16 vCPUs (AMD EPYC), summing to 11 min.", "r²SCAN+U single point with band energies (10 atoms, 4×4×4 k-mesh, bands at 1 k-point, spin-polarised): 22 s on 4 vCPUs (AMD EPYC).", "HSE06 single point with band energies (10 atoms, 4×4×4 k-mesh, bands at 2 k-points, spin-polarised): 48 s on 16 vCPUs (AMD EPYC).", "HSE06 single point, 2 runs (spin-polarised, cell with vacuum): 30 min (30 atoms, 16 k-points) and 40 min (40 atoms, 9 k-points) on 16 vCPUs (AMD EPYC).", "Together these used 46 vCPU-hours.", "These runs were for 5 cuts of its faces together."]}}